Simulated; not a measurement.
{"formula": "Rb2NbBr5Cl", "space_group": "I4mm", "property": "Bader charges", "method": {"name": "r²SCAN+rVV10, with Bader's analysis of the density", "program": "our DFT code", "known_error": "In our tests on over 100 crystals, our DFT code's and VASP's mean charges of an element differed by 0.01 e in the median, and by about 0.3 e at most, in perchlorates, where our DFT code's match a calculation with all the electrons."}, "notes": ["Sites are numbered by element in the order of the structure's list, and are given only where an element's atoms differ by 0.05 e or more.", "A Bader charge is not an oxidation state: in a salt it's usually smaller, and in an alloy it also counts how the atoms share the space.", "Our own script averages the atoms' charges, and gives any maximum of the density on a bond between two like atoms of a non-metal or metalloid to those atoms.", "The remaining notes are on the crystal's structure and ground state.", "Without a U, the gap in r²SCAN+rVV10 of a compound with moments on an open d shell can be several times too narrow.", "r²SCAN+rVV10 can choose the wrong magnetic order, or give one to a crystal that really has none."], "values": {"mean_charges_e": {"Rb": 0.87, "Nb": 2.01, "Br": -0.63, "Cl": -0.62}, "charges_of_unlike_sites_e": {"Br1": -0.58, "Br2": -0.64}, "mean_basin_volumes_Å3": {"Rb": 28.4, "Nb": 13.0, "Br": 36.4, "Cl": 31.5}}, "structure": {"cell": {"a": 7.609, "c": 9.794}, "sites": [["Rb", "4b", 0, 0.5, 0], ["Nb", "2a", 0, 0, 0.2476], ["Br", "2a", 0, 0, 0.506], ["Br", "8c", 0.2421, 0.2421, 0.2504], ["Cl", "2a", 0, 0, 0.0059]], "relaxed_in": "r²SCAN+rVV10", "starting_structure": "a calculated one from the Alexandria database"}, "ground_state": {"method": "r²SCAN+rVV10", "program": "our DFT code", "energy_above_hull_meV_per_atom": 0, "magnetic_order": "antiferromagnetic"}, "run_times": {"this_property": ["Our DFT code, r²SCAN+rVV10 single point with Bader charges (18 atoms, 64 k-points, spin-polarised): 67 s on 16 vCPUs (Intel Xeon)."]}}